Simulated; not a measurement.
{"formula": "Cr4Ni15Ga", "space_group": "P4/mmm", "property": "Bader charges", "method": {"name": "r²SCAN, with Bader's analysis of the density", "program": "our DFT code", "known_error": "In our tests on over 100 crystals, our DFT code's and VASP's mean charges of an element differed by 0.01 e in the median, and by about 0.3 e at most, in perchlorates, where our DFT code's match a calculation with all the electrons."}, "notes": ["Sites are numbered by element in the order of the structure's list, and are given only where an element's atoms differ by 0.05 e or more.", "A Bader charge is not an oxidation state: in a salt it's usually smaller, and in an alloy it also counts how the atoms share the space.", "Our own script averages the atoms' charges, and gives any maximum of the density on a bond between two like atoms of a non-metal or metalloid to those atoms.", "Electrons between the atoms, as in an electride, count as an atom's unless the density has a maximum there.", "The remaining notes are on the crystal's structure and ground state.", "r²SCAN puts the magnetic metals Cr, Fe and Co too low in energy beside many of their compounds, so one that has been made can seem unstable, most of all where that element is among its competing phases.", "r²SCAN can give a metal moments that are too large, or that the real one lacks, and can choose the wrong order."], "structure": {"cell": {"a": 3.527, "c": 17.663}, "sites": [["Cr", "2g", 0, 0, 0.2], ["Cr", "2g", 0, 0, 0.4003], ["Ni", "1c", 0.5, 0.5, 0], ["Ni", "2e", 0, 0.5, 0.5], ["Ni", "2h", 0.5, 0.5, 0.1996], ["Ni", "2h", 0.5, 0.5, 0.4], ["Ni", "4i", 0, 0.5, 0.1006], ["Ni", "4i", 0, 0.5, 0.2996], ["Ga", "1a", 0, 0, 0]], "relaxed_in": "r²SCAN", "starting_structure": "a calculated one from the Alexandria database"}, "values": {"mean_charges_e": {"Cr": 0.85, "Ni": -0.26, "Ga": 0.44}, "charges_of_unlike_sites_e": {"Ni1": -0.15, "Ni2": -0.28, "Ni3": -0.28, "Ni4": -0.28, "Ni5": -0.22, "Ni6": -0.28}, "mean_basin_volumes_Å3": {"Cr": 9.7, "Ni": 11.3, "Ga": 10.9}}, "ground_state": {"method": "r²SCAN", "program": "our DFT code", "energy_above_hull_meV_per_atom": 17, "magnetic_order": "ferrimagnetic"}, "run_times": {"this_property": ["Our DFT code, r²SCAN single point with Bader charges (20 atoms, 968 k-points, spin-polarised): 1.9 min on 16 vCPUs (AMD EPYC)."]}}